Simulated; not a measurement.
{"formula": "BaZn(SO4)2", "space_group": "P-3", "property": "dielectric response", "method": {"name": "r²SCAN perturbation theory, at 0 K", "program": "dft", "known_error": "In our tests against measurements, in r²SCAN, electronic permittivities of main-group and closed-shell compounds were typically 4% too high (65 crystals), and static ones under 20 were 4% off (85, mostly measured at room temperature)."}, "notes": ["The indices and the reflectance, at normal incidence, hold well below the gap and above the vibrations, and the polarisability is by Clausius and Mossotti's relation. A single permittivity is a mean over directions, and the single index and the reflectance follow from the mean electronic permittivity. The principal indices are listed lowest first, and the birefringence is their spread.", "Tensors have x along a and y in the plane of a and b, and a Born tensor is that of the atom at its site's listed position, with a row for each direction of the field. An element's sites are numbered in the structure's order.", "The listed frequencies are harmonic, at Γ and transverse, with each degenerate set given once. Stability away from Γ wasn't calculated.", "The remaining notes are on the crystal's structure and ground state.", "The gap in r²SCAN is typically 20 to 30% too narrow, by our tests."], "structure": {"cell": {"a": 4.948, "c": 7.542}, "sites": [["Ba", "1a", 0, 0, 0], ["Zn", "1b", 0, 0, 0.5], ["S", "2d", "1/3", "2/3", 0.2684], ["O", "2d", "1/3", "2/3", 0.0711], ["O", "6g", 0.0791, 0.3592, 0.3278]], "relaxed_in": "r²SCAN", "starting_structure": "a calculated one from the Alexandria database"}, "values": {"static_permittivity": 8.4, "electronic_permittivity": 2.72, "ionic_permittivity": 5.68, "refractive_index": 1.65, "principal_refractive_indices": [1.644, 1.653, 1.653], "birefringence": 0.008, "reflectance_below_the_gap": 0.06, "electronic_polarisability_Å3_per_formula_unit": 13.9, "static_permittivity_tensor": [[8.78, 0, 0], [0, 8.78, 0], [0, 0, 7.65]], "electronic_permittivity_tensor": [[2.73, 0, 0], [0, 2.73, 0], [0, 0, 2.7]], "born_charges_e": [{"site": "Ba", "mean": 2.69, "tensor": [[2.71, 0.07, 0], [-0.07, 2.71, 0], [0, 0, 2.64]]}, {"site": "Zn", "mean": 2.63, "tensor": [[2.58, 0.31, 0], [-0.31, 2.58, 0], [0, 0, 2.73]]}, {"site": "S", "mean": 3.62, "tensor": [[3.76, -0.44, 0], [0.44, 3.76, 0], [0, 0, 3.33]]}, {"site": "O1", "mean": -1.57, "tensor": [[-1.29, 0.05, 0], [-0.05, -1.29, 0], [0, 0, -2.14]]}, {"site": "O2", "mean": -1.57, "tensor": [[-1.02, -0.2, 0.08], [-0.34, -2.4, 0.45], [0.1, 0.46, -1.29]]}], "infrared_active_frequencies_cm-1": [88, 124, 129, 170, 193, 275, 443, 586, 626, 1003, 1079, 1111], "permittivity_that_each_adds": [0.86, 1.17, 1.28, 0.09, 1.44, 0.19, 0.01, 0.06, 0.1, 0.0, 0.14, 0.33], "other_optical_frequencies_cm-1": [109, 163, 191, 254, 455, 603, 625, 1007, 1093, 1165], "highest_polar_longitudinal_frequency_cm-1": 1213}, "ground_state": {"method": "r²SCAN", "program": "dft", "energy_above_hull_meV_per_atom": 9, "magnetic_order": "none"}, "notes_on_the_results": {"notes": ["Of the 5.68 that the ions add to the mean permittivity, 1.44 comes from the vibration at 193 cm⁻¹ (kinetic energy 51% O and 41% Zn), 1.28 from that at 129 cm⁻¹ (69% O and 18% Zn) and 1.17 from that at 124 cm⁻¹ (56% Ba, 32% O and 13% S). The lowest vibration that adds 0.1 or more is at 88 cm⁻¹ (54% Ba, 24% Zn and 19% O), and adds 0.86. The polar vibrations' mean frequency, weighted by what each adds and taken over inverse squares, is 135 cm⁻¹.", "The lowest optical vibration's kinetic energy is 54% Ba, 24% Zn and 19% O, and the highest one's 56% O and 44% S.", "The structure's symmetry forbids piezoelectricity."]}, "run_times": {"this_property": ["r²SCAN DFPT Γ-point phonons, permittivity and Born charges with their ground state (12 atoms, 75 k-points, further k-points of its own for the field's response): 20 s on 16 vCPUs (AMD EPYC)."]}}